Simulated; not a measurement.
{"formula": "AgIrF6", "space_group": "C2/m", "property": "magnetic ground state among collinear orders", "method": {"name": "r²SCAN", "program": "dft", "known_error": "On insulators without a U in our tests, it told rightly whether a magnet has a net moment or is an antiferromagnet in 124 of 135, missed measured ordered moments by 0.4 μB on average, and gave an order to 9 of 22 that really have none. Its competing phases and elements may have used any of our builds. Put on one zero, their energies agreed within 0.13 meV per atom in nine of ten, but about one magnetic run in fifty ended in another state."}, "notes": ["The moments are spins alone, and a site's is that within a sphere whose radius is about 0.4 of its atom's shortest bond. That holds only a third to three quarters of a 4d or 5d ion's spin.", "A label such as F1 counts that element's sites, in the structure's order.", "The values with spin–orbit coupling rest on a further run, with no atom moved and the spins started along c. All the others leave it out.", "The magnetic orders were compared without spin–orbit coupling, which is strong on Ir, and can change which is lowest."], "caution": "Some of these results are doubtful; see the notes after them.", "structure": {"cell": {"a": 8.122, "b": 6.071, "c": 5.397, "beta": 115.39}, "sites": [["Ag", "2a", 0, 0, 0], ["Ir", "2d", 0, 0.5, 0.5], ["F", "4i", 0.2642, 0, 0.4788], ["F", "8j", 0.0803, 0.2794, 0.7806]], "relaxed_in": "r²SCAN", "starting_structure": "a calculated one from the Alexandria database"}, "values": {"magnetic_order": "antiferromagnetic", "kind_of_order_is_decided_in_this_method": true, "net_moment_μB_per_formula_unit": 0.0, "site_moments_μB": {"Ir": [0.83, -0.83], "F1": [0.14, -0.14], "F2": [0.07, -0.07]}, "with_spin_orbit": {"sizes_of_spin_moments_μB": {"Ir": 0.72}}, "without_it_on_the_same_k_points": {"sizes_of_spin_moments_μB": {"Ir": 0.83}}, "list_of_orders": [{"order": "the ground state's order (spins opposed in all of the Ir–Ir pairs at 5.07 Å and all at 5.40 Å)", "energy_meV_per_magnetic_atom": -3.2}, {"order": "spins opposed in half of the Ir–Ir pairs at 5.07 Å and none at 5.40 Å", "energy_meV_per_magnetic_atom": -0.7}, {"order": "spins opposed in all of the Ir–Ir pairs at 5.07 Å and none at 5.40 Å", "energy_meV_per_magnetic_atom": -0.4}, {"order": "parallel spins", "energy_meV_per_magnetic_atom": 0}]}, "ground_state": {"method": "r²SCAN", "program": "dft", "energy_above_hull_meV_per_atom": 12}, "notes_on_the_results": {"notes": ["By their coarse meshes of k-points, the list's energies can be several meV off.", "The crystal lies 12 meV per atom above another structure of this formula, one from OQMD in space group R-3.", "Spins are opposed in all of the Ir–Ir pairs at 5.07 Å and in all at 5.40 Å.", "This is the lowest state found from 11 collinear starts. The list's distances and energies, per Ir, are from rougher runs with fewer k-points, on the structure relaxed from parallel spins. With the two compared states relaxed and with the full k-points, this state lies 3.4 meV per Ir below parallel spins. The list leaves out further states, from +0.6 up.", "Without a U, the gap in r²SCAN of a compound with moments on an open d shell can be several times too narrow."]}}